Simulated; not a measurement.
{"formula": "Hf2Pd9Cu", "space_group": "P4/mmm", "property": "orbital make-up of the electronic states", "method": {"name": "r²SCAN, with Löwdin's projections of the states", "program": "our DFT code", "known_error": "In our tests on 61 crystals, our DFT code and VASP agreed within 0.05 eV on a centre and 1 point on a share nine times in ten, but another choice of orbitals often changes a share by 10 to 60% of itself, and typically moves a centre by 0.1 eV, or by 0.3 for an early metal's d and 0.7 for a metal's p."}, "notes": ["Our DFT code projects the states on free atoms' orbitals, made orthogonal by Löwdin's method, and our own script averages over energy, so counts and shares are approximate.", "A shell's centre is the mean energy of the middle 80% of its filled states, over all its element's atoms, and its marks are the means around their 10% and 90% points. Its count includes its share of the bonds, so a formally empty shell has one too.", "Energies are from the Fermi level, and states are counted down to −12 eV, or −17 for Hf 5d. A shell may have gaps between its marks, so its centre is a mean and needn't be a level. Weight in a distant band can pull a mark far out, and the centre too.", "Densities of states are of both spins, and are converged to about 5%, except beside narrow peaks and in dips. Those at the Fermi level are averaged over about 0.1 eV, so beside a steep edge they take in its tail.", "The rest of the states lies in shells that aren't named, such as most elements' outer s, or in no orbital, as between the atoms. Most metals' empty p shells aren't projected on, so their neighbours' counts and shares take in part of that weight.", "These states are calculated without spin–orbit coupling, which would split Hf 5d."], "structure": {"cell": {"a": 3.956, "c": 11.74}, "sites": [["Hf", "2g", 0, 0, 0.3252], ["Pd", "1c", 0.5, 0.5, 0], ["Pd", "2e", 0, 0.5, 0.5], ["Pd", "2h", 0.5, 0.5, 0.3325], ["Pd", "4i", 0, 0.5, 0.1632], ["Cu", "1a", 0, 0, 0]], "relaxed_in": "r²SCAN", "starting_structure": "a calculated one from the Alexandria database"}, "values": {"filled_shells": {"Hf 5d": {"electrons_per_atom": 2.7, "centre_eV": -3.23, "lower_mark_eV": -5.2, "upper_mark_eV": -0.8}, "Pd 4d": {"electrons_per_atom": 9.3, "centre_eV": -2.91, "lower_mark_eV": -4.8, "upper_mark_eV": -0.9}, "Cu 3d": {"electrons_per_atom": 9.8, "centre_eV": -1.93, "lower_mark_eV": -3.4, "upper_mark_eV": -0.9}}, "states_at_the_fermi_level_per_eV_per_atom": 0.5, "mean_states_per_eV_per_atom_in_ranges_from_the_fermi_level": {"−1.5 to 0 eV": 1.21, "−0.3 to 0 eV": 0.76, "0 to 0.3 eV": 0.31, "0 to 1.5 eV": 0.18}, "shares_at_the_fermi_level_percent": {"Pd 4d": 71, "Hf 5d": 8, "Cu 3d": 4, "the rest": 16}, "states_at_the_fermi_level_per_eV_per_atom_of_its_element": {"Hf 5d": 0.24, "Pd 4d": 0.47, "Cu 3d": 0.26}}, "ground_state": {"method": "r²SCAN", "program": "our DFT code", "energy_above_hull_meV_per_atom": 16, "magnetic_order": "none"}, "notes_on_the_results": {"notes": ["Within 1.5 eV of the Fermi level the density of states, per eV and atom and averaged over about 0.1 eV, is highest (1.72) at the lower end of that range. Within 1.5 eV of the Fermi level it is lowest (0.062) at +1.05 eV."]}, "run_times": {"this_property": ["Our DFT code, r²SCAN single point with density of states (12 atoms, 243 k-points, 1,734-point k-mesh for the density of states): 33 s on 16 vCPUs (AMD EPYC)."]}}